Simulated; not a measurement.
{"formula": "TiSn7O16", "space_group": "Immm", "property": "infrared spectrum", "method": {"name": "r²SCAN, from the harmonic vibrations at Γ and the Born charges", "program": "dft", "known_error": "In our tests of r²SCAN on 200 measured infrared and Raman lines of 41 crystals, half of the frequencies were within 1.6% and nine in ten within 7%, soft ones worst, but no intensity was compared with a measurement."}, "notes": ["By symmetry, the optical modes are 11Ag + 5B1g + 9B2g + 8B3g, seen in Raman spectra alone; 12B1u + 11B2u + 10B3u, seen in infrared spectra alone; and 3Au, seen in neither.", "The lines are at their harmonic, transverse frequencies. Stability away from Γ wasn't calculated. Intensities are areas, averaged over directions and for a mole of the formula as it's written. A relative one has the largest as 100, and is null where symmetry forbids the line. Brackets give the direction of the field that is absorbed. Only the main shares of the kinetic energy are given. A line with no motion named may still stretch bonds.", "The values leave out spin–orbit coupling.", "The remaining notes are on the crystal's structure and ground state.", "The gap in r²SCAN is typically 20 to 30% too narrow, by our tests."], "values": {"infrared_active_lines": 33, "strongest_line_cm-1": 401, "its_intensity_km_per_mol": 6200, "total_intensity_km_per_mol": 22302, "highest_polar_longitudinal_frequency_cm-1": 758, "lines": [{"frequency_cm-1": 99, "symmetry": "B2u (∥ b)", "relative_intensity": 0, "raman_active": false, "kinetic_energy": "Sn 73%, Ti 22%"}, {"frequency_cm-1": 100, "symmetry": "B3g", "relative_intensity": null, "raman_active": true, "kinetic_energy": "Sn 93%"}, {"frequency_cm-1": 101, "symmetry": "B2g", "relative_intensity": null, "raman_active": true, "kinetic_energy": "Sn 93%"}, {"frequency_cm-1": 106, "symmetry": "B3u (∥ a)", "relative_intensity": 0, "raman_active": false, "kinetic_energy": "Sn 84%"}, {"frequency_cm-1": 123, "symmetry": "B1g", "relative_intensity": null, "raman_active": true, "kinetic_energy": "O 100%"}, {"frequency_cm-1": 131, "symmetry": "B2u (∥ b)", "relative_intensity": 0, "raman_active": false, "kinetic_energy": "Sn 84%"}, {"frequency_cm-1": 136, "symmetry": "B2g", "relative_intensity": null, "raman_active": true, "kinetic_energy": "Sn 94%"}, {"frequency_cm-1": 149, "symmetry": "B1u (∥ c)", "relative_intensity": 0, "raman_active": false, "kinetic_energy": "Sn 87%"}, {"frequency_cm-1": 183, "symmetry": "B3g", "relative_intensity": null, "raman_active": true, "kinetic_energy": "Sn 96%"}, {"frequency_cm-1": 194, "symmetry": "B3g", "relative_intensity": null, "raman_active": true, "kinetic_energy": "O 50%, Sn 50%"}, {"frequency_cm-1": 197, "symmetry": "B3u (∥ a)", "relative_intensity": 2, "raman_active": false, "kinetic_energy": "Sn 82%"}, {"frequency_cm-1": 203, "symmetry": "B2g", "relative_intensity": null, "raman_active": true, "kinetic_energy": "Sn 52%, O 48%"}, {"frequency_cm-1": 205, "symmetry": "B2u (∥ b)", "relative_intensity": 0, "raman_active": false, "kinetic_energy": "O 58%, Sn 34%"}, {"frequency_cm-1": 211, "symmetry": "B3u (∥ a)", "relative_intensity": 9, "raman_active": false, "kinetic_energy": "O 53%, Ti 25%, Sn 23%"}, {"frequency_cm-1": 224, "symmetry": "Ag", "relative_intensity": null, "raman_active": true, "kinetic_energy": "Sn 91%"}, {"frequency_cm-1": 229, "symmetry": "B1u (∥ c)", "relative_intensity": 0, "raman_active": false, "kinetic_energy": "Sn 91%"}, {"frequency_cm-1": 233, "symmetry": "Ag", "relative_intensity": null, "raman_active": true, "kinetic_energy": "Sn 91%"}, {"frequency_cm-1": 240, "symmetry": "Au", "relative_intensity": null, "raman_active": false, "kinetic_energy": "O 100%"}, {"frequency_cm-1": 241, "symmetry": "B2u (∥ b)", "relative_intensity": 38, "raman_active": false, "kinetic_energy": "O 85%"}, {"frequency_cm-1": 247, "symmetry": "B3u (∥ a)", "relative_intensity": 39, "raman_active": false, "kinetic_energy": "O 82%, Sn 18%"}, {"frequency_cm-1": 256, "symmetry": "B1u (∥ c)", "relative_intensity": 0, "raman_active": false, "kinetic_energy": "Sn 77%"}, {"frequency_cm-1": 257, "symmetry": "Au", "relative_intensity": null, "raman_active": false, "kinetic_energy": "O 100%"}, {"frequency_cm-1": 258, "symmetry": "B1g", "relative_intensity": null, "raman_active": true, "kinetic_energy": "O 100%"}, {"frequency_cm-1": 263, "symmetry": "B1g", "relative_intensity": null, "raman_active": true, "kinetic_energy": "O 100%"}, {"frequency_cm-1": 270, "symmetry": "B2u (∥ b)", "relative_intensity": 2, "raman_active": false, "kinetic_energy": "O 96%"}, {"frequency_cm-1": 283, "symmetry": "B2g", "relative_intensity": null, "raman_active": true, "kinetic_energy": "O 96%"}, {"frequency_cm-1": 287, "symmetry": "B1g", "relative_intensity": null, "raman_active": true, "kinetic_energy": "O 100%"}, {"frequency_cm-1": 290, "symmetry": "Au", "relative_intensity": null, "raman_active": false, "kinetic_energy": "O 100%"}, {"frequency_cm-1": 291, "symmetry": "B3u (∥ a)", "relative_intensity": 12, "raman_active": false, "kinetic_energy": "Sn 70%, Ti 24%"}, {"frequency_cm-1": 293, "symmetry": "B2u (∥ b)", "relative_intensity": 4, "raman_active": false, "kinetic_energy": "Sn 75%, O 18%"}, {"frequency_cm-1": 303, "symmetry": "Ag", "relative_intensity": null, "raman_active": true, "kinetic_energy": "Sn 96%"}, {"frequency_cm-1": 304, "symmetry": "B3g", "relative_intensity": null, "raman_active": true, "kinetic_energy": "Sn 50%, O 50%"}, {"frequency_cm-1": 322, "symmetry": "B3u (∥ a)", "relative_intensity": 3, "raman_active": false, "kinetic_energy": "O 49%, Sn 30%, Ti 20%"}, {"frequency_cm-1": 323, "symmetry": "B2g", "relative_intensity": null, "raman_active": true, "kinetic_energy": "O 54%, Sn 46%"}, {"frequency_cm-1": 341, "symmetry": "B2u (∥ b)", "relative_intensity": 0, "raman_active": false, "kinetic_energy": "Ti 37%, Sn 33%, O 30%"}, {"frequency_cm-1": 345, "symmetry": "B1u (∥ c)", "relative_intensity": 3, "raman_active": false, "kinetic_energy": "Ti 66%, Sn 26%"}, {"frequency_cm-1": 384, "symmetry": "B1g", "relative_intensity": null, "raman_active": true, "kinetic_energy": "O 100%"}, {"frequency_cm-1": 401, "symmetry": "B1u (∥ c)", "relative_intensity": 100, "raman_active": false, "kinetic_energy": "O 83%"}, {"frequency_cm-1": 432, "symmetry": "B2u (∥ b)", "relative_intensity": 6, "raman_active": false, "kinetic_energy": "O 97%", "motion": "stretches Ti–O"}, {"frequency_cm-1": 438, "symmetry": "B3g", "relative_intensity": null, "raman_active": true, "kinetic_energy": "O 100%"}, {"frequency_cm-1": 466, "symmetry": "B3u (∥ a)", "relative_intensity": 8, "raman_active": false, "kinetic_energy": "O 89%", "motion": "stretches Sn–O"}, {"frequency_cm-1": 471, "symmetry": "B2g", "relative_intensity": null, "raman_active": true, "kinetic_energy": "O 100%", "motion": "stretches Sn–O"}, {"frequency_cm-1": 494, "symmetry": "B1u (∥ c)", "relative_intensity": 23, "raman_active": false, "kinetic_energy": "O 89%", "motion": "stretches Sn–O"}, {"frequency_cm-1": 504, "symmetry": "Ag", "relative_intensity": null, "raman_active": true, "kinetic_energy": "O 93%", "motion": "stretches Sn–O"}, {"frequency_cm-1": 518, "symmetry": "B3g", "relative_intensity": null, "raman_active": true, "kinetic_energy": "O 98%", "motion": "stretches Sn–O"}, {"frequency_cm-1": 519, "symmetry": "B1u (∥ c)", "relative_intensity": 1, "raman_active": false, "kinetic_energy": "O 92%", "motion": "stretches Sn–O"}, {"frequency_cm-1": 530, "symmetry": "Ag", "relative_intensity": null, "raman_active": true, "kinetic_energy": "O 92%", "motion": "stretches Sn–O"}, {"frequency_cm-1": 536, "symmetry": "B2g", "relative_intensity": null, "raman_active": true, "kinetic_energy": "O 98%", "motion": "stretches Sn–O"}, {"frequency_cm-1": 537, "symmetry": "B3u (∥ a)", "relative_intensity": 0, "raman_active": false, "kinetic_energy": "O 98%", "motion": "stretches Sn–O"}, {"frequency_cm-1": 543, "symmetry": "B2u (∥ b)", "relative_intensity": 0, "raman_active": false, "kinetic_energy": "O 97%", "motion": "stretches Sn–O"}, {"frequency_cm-1": 552, "symmetry": "B3g", "relative_intensity": null, "raman_active": true, "kinetic_energy": "O 96%", "motion": "stretches Sn–O"}, {"frequency_cm-1": 552, "symmetry": "B2u (∥ b)", "relative_intensity": 22, "raman_active": false, "kinetic_energy": "O 94%", "motion": "stretches Sn–O"}, {"frequency_cm-1": 557, "symmetry": "B1u (∥ c)", "relative_intensity": 0, "raman_active": false, "kinetic_energy": "O 92%", "motion": "stretches Sn–O"}, {"frequency_cm-1": 562, "symmetry": "B2g", "relative_intensity": null, "raman_active": true, "kinetic_energy": "O 96%", "motion": "stretches Sn–O"}, {"frequency_cm-1": 590, "symmetry": "B3g", "relative_intensity": null, "raman_active": true, "kinetic_energy": "O 95%", "motion": "stretches Sn–O"}, {"frequency_cm-1": 593, "symmetry": "B3u (∥ a)", "relative_intensity": 16, "raman_active": false, "kinetic_energy": "O 95%", "motion": "stretches Sn–O"}, {"frequency_cm-1": 597, "symmetry": "B2g", "relative_intensity": null, "raman_active": true, "kinetic_energy": "O 95%", "motion": "stretches Sn–O"}, {"frequency_cm-1": 598, "symmetry": "Ag", "relative_intensity": null, "raman_active": true, "kinetic_energy": "O 98%", "motion": "stretches Sn–O"}, {"frequency_cm-1": 601, "symmetry": "B1u (∥ c)", "relative_intensity": 0, "raman_active": false, "kinetic_energy": "O 96%", "motion": "stretches Sn–O"}, {"frequency_cm-1": 602, "symmetry": "B2u (∥ b)", "relative_intensity": 34, "raman_active": false, "kinetic_energy": "O 93%", "motion": "stretches Sn–O"}, {"frequency_cm-1": 612, "symmetry": "Ag", "relative_intensity": null, "raman_active": true, "kinetic_energy": "O 99%", "motion": "stretches Sn–O"}, {"frequency_cm-1": 621, "symmetry": "B3u (∥ a)", "relative_intensity": 32, "raman_active": false, "kinetic_energy": "O 94%", "motion": "stretches Sn–O"}, {"frequency_cm-1": 674, "symmetry": "B1u (∥ c)", "relative_intensity": 0, "raman_active": false, "kinetic_energy": "O 96%", "motion": "stretches Sn–O"}, {"frequency_cm-1": 700, "symmetry": "Ag", "relative_intensity": null, "raman_active": true, "kinetic_energy": "O 98%", "motion": "stretches Sn–O"}, {"frequency_cm-1": 729, "symmetry": "B1u (∥ c)", "relative_intensity": 0, "raman_active": false, "kinetic_energy": "O 99%", "motion": "stretches Sn–O"}, {"frequency_cm-1": 734, "symmetry": "Ag", "relative_intensity": null, "raman_active": true, "kinetic_energy": "O 99%", "motion": "stretches Sn–O"}, {"frequency_cm-1": 741, "symmetry": "Ag", "relative_intensity": null, "raman_active": true, "kinetic_energy": "O 99%", "motion": "stretches Sn–O"}, {"frequency_cm-1": 745, "symmetry": "B1u (∥ c)", "relative_intensity": 0, "raman_active": false, "kinetic_energy": "O 98%", "motion": "stretches Sn–O"}, {"frequency_cm-1": 770, "symmetry": "Ag", "relative_intensity": null, "raman_active": true, "kinetic_energy": "O 100%", "motion": "stretches Sn–O"}]}, "structure": {"cell": {"a": 6.7, "b": 6.708, "c": 12.692}, "sites": [["Ti", "2a", 0, 0, 0], ["Sn", "2c", 0.5, 0.5, 0], ["Sn", "4i", 0, 0, 0.2474], ["Sn", "4j", 0.5, 0, 0.1236], ["Sn", "4j", 0.5, 0, 0.3757], ["O", "4e", 0.2988, 0, 0], ["O", "4f", 0.1955, 0.5, 0], ["O", "8l", 0, 0.1904, 0.1189], ["O", "8l", 0, 0.1944, 0.374], ["O", "8m", 0.3058, 0, 0.2499]], "relaxed_in": "r²SCAN", "starting_structure": "an ordered model of a disordered alloy, made by putting other elements into a structure from the Materials Project or the Crystallography Open Database and relaxing it with the learned potential PET-OMat"}, "ground_state": {"method": "r²SCAN", "program": "dft", "energy_above_hull_meV_per_atom": 15, "magnetic_order": "none"}, "notes_on_the_results": {"notes": ["The Born charges, as means over directions and each element's atoms, are 5.78 for Ti, 4.36 for Sn and −2.27 for O."]}, "run_times": {"this_property": ["r²SCAN DFPT Γ-point phonons, permittivity and Born charges with their ground state (24 atoms, 72 k-points, further k-points of its own for the field's response): 95 s on 16 vCPUs (AMD EPYC)."]}}